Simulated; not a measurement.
{"formula": "Co3NiP2", "space_group": "Pmc2_1", "property": "electric field gradients and quadrupole couplings", "method": {"name": "r²SCAN", "program": "our DFT code", "known_error": "In our tests on 74 crystals, none a known magnet or with a U, 83 quadrupole couplings lay typically 10% from the measured ones, but small ones can be far off, and in four salts with nearly degenerate d orbitals Fe's Mössbauer splittings were mostly 1.6 to 3 times too large."}, "notes": ["The gradients are for atoms at rest. Vzz is the tensor's principal value of largest size. A coupling is the size of eQVzz/h, for the isotope's tabulated quadrupole moment Q (Stone, IAEA, INDC(NDS)-0833, 2021). A site's number counts its element's sites in the structure's order.", "The gradient at Ni is less sure than the known error says. In our repeats of gradients over 0.3 × 10²¹ V/m² that passed our other checks, our DFT code's and VASP's sizes differed by over a quarter at 17 of 48 sites of Ni and 12 of 44 of Ir, against 4% of all others.", "The gradients are those of the magnetic state, whose order, uneven filling of the orbitals or slight distortion can give a site a gradient or an asymmetry that the structure's symmetry forbids. Where it makes a site's atoms differ, the largest is given. An NQR line leaves out the hyperfine field of that order, which would split it.", "The remaining notes are on the crystal's structure and ground state.", "r²SCAN puts the magnetic metals Cr, Fe and Co too low in energy beside many of their compounds, so one that has been made can seem unstable, most of all where that element is among its competing phases.", "r²SCAN can give a metal moments that are too large, or that the real one lacks, and can choose the wrong order."], "caution": "Some of these results are doubtful; see the notes after them.", "values": {"sites": {"Co1": {"Vzz_1e21_V_per_m2": 5.66, "asymmetry": 0.73, "Vzz_axis": "at 76° to its shortest bond (to P)", "isotope": "59Co", "quadrupole_coupling_size_MHz": 57.5, "highest_NQR_line_MHz": 11.6}, "Co2": {"Vzz_1e21_V_per_m2": 1.0, "asymmetry": 0.81, "Vzz_axis": "towards a neighbouring P", "isotope": "59Co", "quadrupole_coupling_size_MHz": 10.1, "highest_NQR_line_MHz": 2.02}, "Co3": {"Vzz_1e21_V_per_m2": -0.38, "asymmetry": 0.15, "Vzz_axis": "along c", "isotope": "59Co", "quadrupole_coupling_size_MHz": 3.89, "highest_NQR_line_MHz": 0.831}, "Ni": {"Vzz_1e21_V_per_m2": -3.33, "asymmetry": 0.54, "isotope": "61Ni", "quadrupole_coupling_size_MHz": 13.0, "highest_NQR_line_MHz": 6.83}, "P1": {"Vzz_1e21_V_per_m2": -3.07, "asymmetry": 0.52}, "P2": {"Vzz_1e21_V_per_m2": -3.05, "asymmetry": 0.58}}}, "structure": {"cell": {"a": 3.436, "b": 6.49, "c": 5.7}, "sites": [["Co", "2a", 0, 0.085, 0], ["Co", "2a", 0, 0.3177, 0.3918], ["Co", "2b", 0.5, 0.1841, 0.6769], ["Ni", "2b", 0.5, 0.4084, 0.0659], ["P", "2a", 0, 0.3729, 0.7743], ["P", "2b", 0.5, 0.1258, 0.2971]], "relaxed_in": "r²SCAN", "starting_structure": "a guess, made by putting other elements into another crystal's structure, and relaxing or resizing it with learned potentials"}, "ground_state": {"method": "r²SCAN", "program": "our DFT code", "energy_above_hull_meV_per_atom": 34, "magnetic_order": "antiferromagnetic"}, "notes_on_the_results": {"notes": ["By Löwdin's projections, Co1's d orbitals hold 7.91 electrons, and dxy + dx²−y² − (dxz + dyz)/2 − dz² is +0.19, with z along the axis of Vzz; Co2's d orbitals hold 8.08 electrons, and dxy + dx²−y² − (dxz + dyz)/2 − dz² is +0.08, with z along the axis of Vzz; Co3's d orbitals hold 8.08 electrons, and dxy + dx²−y² − (dxz + dyz)/2 − dz² is −0.01, with z along the axis of Vzz. These counts move charge from anions to cations, so they compare only between sites with like neighbours, and to about 0.03 electron. A positive imbalance makes Vzz more positive, but uneven p orbitals, which aren't counted, often outweigh it.", "At Ni, P1 and P2, a coarser mesh of k-points may change the gradient by up to a quarter, or by 0.04 × 10²¹ V/m² where it is small.", "Where the asymmetry is near 1, Vzz's sign and axis say little."]}, "run_times": {"this_property": ["Our DFT code, r²SCAN single point with electric field gradients, 2 runs (24 atoms, spin-polarised): 92 s (360 k-points) and 3.0 min (720 k-points) on 16 vCPUs (AMD EPYC).", "Our DFT code, r²SCAN single point (24 atoms, 360 k-points, spin-polarised): 2.1 min on 16 vCPUs (AMD EPYC).", "Together these used 1.8 vCPU-hours."]}}